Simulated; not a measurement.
{"stack_from_the_bottom_up": "Ru(0001) | about 3 N atoms per nm² | Ru(0001)", "subject": "The electrical resistance and the adhesion of a join that holds foreign atoms, such as an etch, a precursor or the air leaves, as at the floor of a via in a chip's wiring.", "series": ["Conductors on both sides of about 3 N atoms per nm² (what changes is the conductor)", "N between two crystals of Ru(0001) (what changes is its amount)", "About 3 foreign atoms per nm² between two crystals of Ru(0001) (what changes is their element)"], "method": {"structure": "Plane-wave PAW r²SCAN in our DFT code, at 0 K, with a smooth cutoff centred on 510 eV and no spin–orbit coupling. The slab has 92 atoms and 57 Å², with vacuum beyond it and a dipole correction. Its crystals share one plane lattice, at which each bulk was relaxed along the normal. Each lead's outer planes keep that bulk's spacing, and the upper ones move as one block. The rest was relaxed with 12 k-points in the plane and 0.2 eV of Gaussian smearing, without spin.", "search": "The learned potentials PET-MAD-XS and PET-MAD proposed forms, in 720 relaxations and short anneals. Those varied each crystal's translation and twin, the foreign atoms' places, and the number of each lead's atoms at its face (by whole formula units), which come from or go to its bulk. 4 of 4 independent searches ended within 0.01 J/m² of PET-MAD's lowest. r²SCAN relaxed 12 forms, and the lowest that kept both leads' crystals whole is given. The faces, their orientation and the repeat were chosen, and the foreign atoms were kept at the join and from forming a gas's molecules, so their loss wasn't tried.", "resistance": "Landauer transmission at zero bias between two semi-infinite perfect crystals, from plane-wave PAW DFT in our DFT code, in r²SCAN, PBEsol and LAK (the meta-GGA of Lebeda, Aschebrock and Kümmel), all on one structure. The junction's potential comes from a slab of 191 atoms, with about 15 Å or more of each crystal, k-points that span 38 Å or more, a Gaussian smearing of 0.1 eV and no search for lower electronic states. Each crystal's potential comes from a bulk run of its own. The plane waves fade out smoothly around 510 eV in r²SCAN, 480 eV in PBEsol and 570 eV in LAK. The conductance per area, G, is averaged over the electrons' energies at 300 K, with the atoms at rest, and is summed over 100 inequivalent k-points in r²SCAN, on a fixed mesh of 14×14. With G₁ and G₂ the perfect crystals' ballistic conductances, the specific resistance is 1/G − (1/G₁ + 1/G₂)/2, a formula that takes the arriving electrons' directions to be randomised. 1 fΩ m² is 10⁻¹⁵ Ω m².", "adhesion": "The work of separation is the least that was found for a cut at the join, with the foreign atoms free to take any place on either face, so a fast crack may need more. The leads' atoms only relax after each such move, though that can rebuild a face. None comes from or goes to the bulk on parting, so the faces keep any vacancies of the join. The potentials relaxed 694 partings, and r²SCAN their best 6. Those came from two independent searches, whose works agreed within 0.01 J/m². They tried other places for the foreign atoms only in cuts that ran among them or within about a plane of the nearest, though then from any depth, and only relaxed the other cuts. Each half keeps the stack's plane lattice, and was shaken and relaxed by r²SCAN, with no other search for reconstructions. The energies are single points with 28 k-points and 0.15 eV of smearing, extrapolated to none, each with a search for lower electronic states, which tries other magnetic orders in r²SCAN only. PBEsol and RPBE use r²SCAN's structures, scaled evenly to their own mean volume of the two leads."}, "checks_and_errors": {"resistance": "This method missed its lab check. On sharp joins of 27 pairs of elemental metals, the main method differed from the resistances measured in cold, mostly sputtered multilayers by a factor of 1.8 on average, with 16 too high, and several off by over threefold. A magnet counted by a quarter of the sum of its two spins' resistances. Without the 4 pairs that mix most in those samples the mean factor was 1.6. Where two pairs' measurements differ by over 75%, it ordered them rightly 83% of the time. Through a layer of h-BN it was many orders of magnitude under the one measurement, whose transferred sheet may not have been in clean contact. We found no usable measurement for a conducting liner, a residue or a compound's join. As a second code, SIESTA with TBtrans repeated 88 of our smaller junctions in PBEsol, on the same structures and by the same formula. Of those, 53 had a liner or residue, and 81 were drawn at random. It gave no result on 2 more. It hadn't finished 2 more. Our DFT code's whole resistance differed from SIESTA's by a median 1.9%, and by at most 17%.", "adhesion": "Works of adhesion missed our lab check, on 12 similar pairs, nearly all with Cu. Clean cells at 0 K differed from the measurements, most of which were made hot, by 99% of their size on average (10 too high).", "our_tests_of_these_stacks": "In 12 stacks, longer leads with refined k-points moved the resistance by under 4%, but by 9% through graphene. In eight, denser k-points moved the work by under 1%. The structure is far less sure. Nearly tied forms have differed twofold in resistance. In ten such joins a repeat of 1.6 to 2 times the area, with nearly the same amount, changed the resistance by a median 11% and by up to 33%. It changed the work by a median 11% and by up to 43%, except that the weakest join's doubled. Those changes include any misses of the searches. In 12 drawn at random, a search of twice the effort from another seed ended over 0.01 J/m² lower twice and higher twice, by up to 0.09 J/m² (about 4% of a typical work). ", "limits": "A join with foreign atoms is in the lowest form that was found with the conductors' faces free to rearrange, and not as a process would leave it. Leads of one conductor are aligned or twinned, so their clean join has no ordinary grain boundary and little or no resistance, whereas two conductors' has its own. The repeat is too small for wide islands. Semilocal functionals can make an oxide or a halide conduct too well."}, "layers_in_r²SCAN": {"lower Ru": {"crystal": "hcp", "surface_cells": 9, "principal_strains_in_the_plane_percent": [0.0, 0.0], "strain_along_the_normal_percent": 0.0}, "N": {"atoms": {"N": 2}, "atoms_per_nm2": 3.5, "range_of_their_heights_A": 0.01}, "upper Ru": {"crystal": "hcp", "surface_cells": 9, "principal_strains_in_the_plane_percent": [0.0, 0.0], "strain_along_the_normal_percent": 0.0, "least_angle_between_its_closest_rows_and_those_of_the_crystal_below_deg": 0}, "the_conductor's_atoms_at_the_join_beyond_two_perfect_faces": 0}, "resistance": {"by_method": {"r²SCAN": {"specific_resistance_fOhm_m2": 0.474, "conductance_per_fOhm_m2": 0.9403, "perfect_crystal's_ballistic_conductance_per_fOhm_m2": 1.7, "percent_of_channels_reflected": 44.6, "change_in_the_resistance_on_every_other_k_point_percent": 0.6}, "PBEsol": {"specific_resistance_fOhm_m2": 0.473, "conductance_per_fOhm_m2": 0.9394, "perfect_crystal's_ballistic_conductance_per_fOhm_m2": 1.69, "percent_of_channels_reflected": 44.4, "change_in_the_resistance_on_every_other_k_point_percent": 0.7}, "LAK": {"specific_resistance_fOhm_m2": 0.481, "conductance_per_fOhm_m2": 0.9373, "perfect_crystal's_ballistic_conductance_per_fOhm_m2": 1.71, "percent_of_channels_reflected": 45.1, "change_in_the_resistance_on_every_other_k_point_percent": 0.1}}, "range_across_methods_as_percent_of_their_mean": 1.8, "what_it_adds_to_a_via_of_10_by_10_nm_in_r²SCAN_ohm": 4.74}, "adhesion": {"the weakest cut": {"work_of_separation_J_m2": {"r²SCAN": 4.23, "PBEsol": 4.65, "RPBE": 3.41}, "N_atoms_on_each_half": {"lower": 1, "upper": 1}, "outer_layers_of_each_relaxed_half_ending_at_its_face": {"lower": "9 Ru / 9 Ru / 1 N", "upper": "9 Ru / 9 Ru / 1 N"}, "work_functions_of_the_parted_faces_in_r²SCAN_eV": {"lower half": 5.14, "upper half": 5.14}}}, "other_low_forms": [{"r²SCAN_energy_over_the_given_form_J_m2": 0.051, "r²SCAN_specific_resistance_fOhm_m2": 0.405}, {"r²SCAN_energy_over_the_given_form_J_m2": 0.137, "r²SCAN_specific_resistance_fOhm_m2": 0.331}], "with_copper_for_comparison": {"Cu(111) | about 3 N atoms per nm² | Cu(111)": {"specific_resistance_fOhm_m2": {"r²SCAN": 0.542, "PBEsol": 0.532, "LAK": 0.56}, "work_of_separation_J_m2": {"r²SCAN": 2.88, "PBEsol": 3.02, "RPBE": 1.98}}}, "bonds_and_charges_in_r²SCAN": {"N": {"its_atoms": {"N": {"atoms": 2, "mean_bader_charge_e": -1.12}}, "their_neighbours": {"N-Ru": {"shortest_A": 2.02, "within_2.59_A": {"for_each_atom": 6.0, "mean_A": 2.03}}}, "the_leads'_atoms_that_it_touches_beyond_that_range": {"Ru": {"atoms": 12, "mean_bader_charge_e": 0.17}}}, "the leads' deeper relaxed planes": {"lower Ru": {"Ru": {"atoms": 18, "mean_bader_charge_e": 0.01}}, "upper Ru": {"Ru": {"atoms": 18, "mean_bader_charge_e": 0.01}}}, "net_bader_charge_e_per_nm2": {"N": -3.9}}, "notes": ["From the bottom up, the repeat's layers of atoms around the N are 9 Ru / 9 Ru / 2 N / 9 Ru / 9 Ru, with 2.1, 1.2, 1.2 and 2.1 Å between their mean heights. The plane there that the fewest bonds between the leads' atoms cross has 71% as many as in the lower crystal, counting a bond as fading from 2.72 to 3.04 Å."], "structure": {"about": "The relaxed slab. Its first 18 atoms and its next 18 are perfect crystal, which the lower and the upper lead continue.", "cell_A": [[8.113, 0.0, 0.0], [-4.0565, 7.0261, 0.0], [0.0, 0.0, 33.0]], "atoms_A": [["Ru", 0.0, 0.0, 8.631], ["Ru", -1.352, 2.342, 8.631], ["Ru", -2.704, 4.684, 8.631], ["Ru", 2.704, 0.0, 8.631], ["Ru", 1.352, 2.342, 8.631], ["Ru", 0.0, 4.684, 8.631], ["Ru", 5.409, 0.0, 8.631], ["Ru", 4.057, 2.342, 8.631], ["Ru", 2.704, 4.684, 8.631], ["Ru", -2.704, 6.245, 6.5], ["Ru", 0.0, 1.561, 6.5], ["Ru", -1.352, 3.903, 6.5], ["Ru", 0.0, 6.245, 6.5], ["Ru", 2.704, 1.561, 6.5], ["Ru", 1.352, 3.903, 6.5], ["Ru", 2.704, 6.245, 6.5], ["Ru", 5.409, 1.561, 6.5], ["Ru", 4.057, 3.903, 6.5], ["Ru", 2.713, 4.683, 23.766], ["Ru", 5.417, -0.001, 23.766], ["Ru", 4.065, 2.341, 23.766], ["Ru", -2.696, 4.683, 23.766], ["Ru", 0.008, -0.001, 23.766], ["Ru", -1.344, 2.341, 23.766], ["Ru", 0.008, 4.683, 23.766], ["Ru", 2.713, -0.001, 23.766], ["Ru", 1.36, 2.341, 23.766], ["Ru", 1.36, 5.464, 25.897], ["Ru", 4.065, 0.78, 25.897], ["Ru", 2.713, 3.122, 25.897], ["Ru", 4.065, 5.464, 25.897], ["Ru", 6.769, 0.78, 25.897], ["Ru", 5.417, 3.122, 25.897], ["Ru", -1.344, 5.464, 25.897], ["Ru", 1.36, 0.78, 25.897], ["Ru", 0.008, 3.122, 25.897], ["Ru", -2.651, 6.217, 14.997], ["Ru", 0.003, 1.621, 14.998], ["Ru", -1.437, 3.854, 15.016], ["Ru", 0.003, 6.346, 15.016], ["Ru", 2.735, 1.578, 15.073], ["Ru", 1.444, 3.854, 15.016], ["Ru", 2.657, 6.217, 14.997], ["Ru", 5.385, 1.578, 15.073], ["Ru", 4.06, 3.876, 15.071], ["Ru", 0.002, 0.0, 12.84], ["Ru", -1.352, 2.339, 12.912], ["Ru", -2.705, 4.682, 12.911], ["Ru", 2.707, 0.002, 12.911], ["Ru", 1.356, 2.339, 12.912], ["Ru", 0.002, 4.683, 12.848], ["Ru", 5.411, 0.002, 12.911], ["Ru", 4.059, 2.341, 12.869], ["Ru", 2.709, 4.683, 12.911], ["Ru", -2.702, 6.245, 10.739], ["Ru", 0.001, 1.563, 10.74], ["Ru", -1.352, 3.903, 10.762], ["Ru", 0.001, 6.247, 10.762], ["Ru", 2.706, 1.562, 10.759], ["Ru", 1.354, 3.903, 10.762], ["Ru", 2.704, 6.246, 10.739], ["Ru", 5.409, 1.562, 10.759], ["Ru", 4.058, 3.903, 10.759], ["Ru", 1.408, 5.493, 17.4], ["Ru", 4.061, 0.808, 17.325], ["Ru", 2.736, 3.106, 17.324], ["Ru", 4.062, 5.364, 17.38], ["Ru", 6.677, 0.83, 17.381], ["Ru", 5.387, 3.106, 17.324], ["Ru", -1.398, 5.493, 17.4], ["Ru", 1.445, 0.83, 17.381], ["Ru", 0.005, 3.063, 17.399], ["Ru", 2.71, 4.682, 19.486], ["Ru", 5.412, 0.001, 19.486], ["Ru", 4.063, 2.342, 19.527], ["Ru", -2.699, 4.682, 19.486], ["Ru", 0.006, 0.001, 19.549], ["Ru", -1.348, 2.345, 19.485], ["Ru", 0.006, 4.684, 19.557], ["Ru", 2.713, 0.001, 19.486], ["Ru", 1.36, 2.345, 19.484], ["Ru", 1.36, 5.464, 21.657], ["Ru", 4.064, 0.781, 21.638], ["Ru", 2.712, 3.121, 21.638], ["Ru", 4.064, 5.463, 21.635], ["Ru", 6.768, 0.78, 21.635], ["Ru", 5.415, 3.121, 21.638], ["Ru", -1.346, 5.464, 21.657], ["Ru", 1.36, 0.78, 21.635], ["Ru", 0.007, 3.12, 21.657], ["N", 0.004, 0.0, 16.203], ["N", 0.004, 4.683, 16.194]]}, "run_times": ["r²SCAN relaxation of a bulk crystal, in our DFT code (2 atoms): 8 s on 8 vCPUs (AMD EPYC).", "r²SCAN relaxation of the bulk crystals on their common plane lattice, in our DFT code (2 atoms): 16 s on 8 vCPUs (AMD EPYC).", "search for the stack's forms with the learned potentials PET-MAD-XS and PET-MAD, 4 runs (92 atoms): 611 to 744 s each on 16 vCPUs (AMD EPYC, Intel Xeon).", "r²SCAN relaxation of the stack, in our DFT code, 12 runs (91 to 92 atoms): 146 to 692 s each on 16 vCPUs (AMD EPYC, Intel Xeon).", "r²SCAN single point of a strained bulk crystal, in our DFT code (2 atoms): 19 s on 8 vCPUs (AMD EPYC).", "r²SCAN single point, in our DFT code, 5 runs (46 to 92 atoms): 23 to 43 s each on one H200.", "search for the weakest cut with the learned potentials PET-MAD-XS and PET-MAD, 2 runs (92 atoms): 71 to 82 s each on 16 vCPUs (AMD EPYC).", "r²SCAN relaxation of one of the parted halves, in our DFT code, 12 runs (45 to 47 atoms): 7 to 8 s each on one H200.", "PBEsol relaxation of a bulk crystal, in our DFT code (2 atoms): 10 s on 8 vCPUs (AMD EPYC).", "PBEsol single point, in our DFT code, 3 runs (46 to 92 atoms): 13 to 22 s each on one H200.", "RPBE relaxation of a bulk crystal, in our DFT code (2 atoms): 10 s on 8 vCPUs (AMD EPYC).", "RPBE single point, in our DFT code, 3 runs (46 to 92 atoms): 16 to 22 s each on one H200.", "r²SCAN transmission in our DFT code, 3 runs (191 atoms): 93 to 104 s each on one H200.", "PBEsol transmission in our DFT code (191 atoms): 89 s on one H200.", "LAK transmission in our DFT code (191 atoms): 106 s on one H200."]}